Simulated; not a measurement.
{"formula": "La7Ir2Te2", "space_group": "Imm2", "property": "relaxed structure and formation energy", "method": {"name": "r²SCAN", "program": "dft", "known_error": "On alloys and other crystals with few anions or none in our tests, it missed measured formation enthalpies by 0.05 eV per atom and volumes by 1.5% on average. Its competing phases and elements may have used any of our builds. Put on one zero, their energies agreed within 0.13 meV per atom in nine of ten, but about one magnetic run in fifty ended in another state."}, "notes": ["The values with spin–orbit coupling rest on a further run, with no atom moved and the spins started along c. All the others leave it out.", "The hull is built from a list of measured and predicted phases of these elements, in the same method. Most of those were relaxed by a learned potential and then loosely by DFT, which in a few left the potential's cell as it was.", "In our tests the cohesive energies of 22 transition metals missed by 0.4 eV per atom on average, and a compound carries its elements' errors in proportion.", "The states at the Fermi level are averaged over about 0.1 eV.", "A label such as La1 counts that element's sites, in the structure's order.", "The formation energy is relative to double hcp La, fcc Ir and trigonal Te.", "Our list of phases has no other structure of this formula, so none was compared."], "caution": "Some of these results are doubtful; see the notes after them.", "values": {"formation_energy_eV_per_atom": -0.997, "energy_above_hull_meV_per_atom": 57, "cohesive_energy_eV_per_atom": 5.21, "band_gap_eV": 0.0, "states_at_fermi_level_per_eV_per_atom": 0.68, "unenhanced_sommerfeld_coefficient_mJ_per_K2_per_mol_of_atoms": 1.59, "density_g_per_cm3": 7.69, "volume_Å3_per_atom": 31.64, "magnetic_order": "ferromagnetic", "kind_of_order_is_decided_in_this_method": false, "net_moment_μB_per_formula_unit": 0.4, "formation_energy_with_spin_orbit_eV_per_atom": -0.988, "band_gap_with_spin_orbit_eV": 0.0, "dimensions_of_bonding": 3, "is_polar": true, "nearest_neighbours_Å": {"La–Ir": 2.95, "La–Te": 3.31}, "neighbours": {"La1": "3 Te (2 at 3.31 and 1 at 3.41 Å) and 10 La (4 at 3.86, 4 at 3.97 and 2 at 4.11 Å)", "La2": "2 Ir at 2.95 Å (88° apart), 3 Te (1 at 3.37 and 2 at 3.39 Å) and 4 La (1 at 3.69, 2 at 3.77 and 1 at 3.99 Å)", "La3": "3 Ir (2 at 3.07 and 1 at 3.25 Å), 1 Te at 3.42 Å and 8 La at 3.51 to 3.87 Å", "La4": "2 Ir at 2.96 Å (88° apart), 2 Te at 3.37 Å and 6 La at 3.51 to 3.99 Å", "Ir": "7 La at 2.95 to 3.25 Å", "Te1": "7 La (6 at 3.37 and 1 at 3.41 Å)", "Te2": "8 La (2 at 3.31, 4 at 3.39 and 2 at 3.42 Å)"}, "lowest_mixture_of_other_formulas": [{"formula": "La5Ir2", "space_group": "C2/c", "share_of_atoms": 0.636, "formation_energy_eV_per_atom": -0.608, "structure_is_from": "the Materials Project"}, {"formula": "LaTe", "space_group": "Fm-3m", "share_of_atoms": 0.364, "formation_energy_eV_per_atom": -1.836, "structure_is_from": "the Materials Project"}], "energy_above_that_mixture_meV_per_atom": 57}, "structure": {"cell": {"a": 4.115, "b": 16.745, "c": 10.104}, "sites": [["La", "2a", 0, 0, 0], ["La", "4d", 0, 0.1317, 0.4102], ["La", "4d", 0, 0.3165, 0.6091], ["La", "4d", 0, 0.354, 0.2674], ["Ir", "4d", 0, 0.2418, 0.9057], ["Te", "2a", 0, 0, 0.6621], ["Te", "2b", 0, 0.5, 0.7568]], "relaxed_in": "r²SCAN", "before_relaxation": {"source": "a calculated one from the Open Quantum Materials Database", "space_group": "Imm2", "cell": {"a": 4.095, "b": 16.682, "c": 10.036}, "sites": [["La", "2a", 0, 0, 0], ["La", "4d", 0, 0.1313, 0.4167], ["La", "4d", 0, 0.318, 0.6162], ["La", "4d", 0, 0.3524, 0.2645], ["Ir", "4d", 0, 0.238, 0.9228], ["Te", "2a", 0, 0, 0.6668], ["Te", "2b", 0, 0.5, 0.7615]]}}, "notes_on_the_results": {"notes": ["DFT reaches this structure both by itself and after a learned potential has taken the relaxation's first steps. No distortion of lower symmetry was looked for, except any that an order of spins or orbitals brings, so the crystal may be unstable against one.", "Through its 1 to 3 Te, each La shares a face with 0 to 1 La, edges with 0 to 2 La, and corners with 7 to 16 La (La–Te–La 67 to 143°). That count leaves out Ir.", "The magnetic order is undecided, since no order with opposed spins was tried. DFT often gives a metal weak moments that the real one lacks, so this one's may not be real.", "Its states at the Fermi level have no value with spin–orbit coupling, since the ground state and the further runs with it and without it don't all have the same net moment, which may or may not be the coupling's doing."]}, "run_times": {"relaxation_and_ground_state": ["The learned potential PET-MAD, first guess at the structure, which DFT may not use (11 atoms): 8 s on 4 vCPUs (AMD EPYC).", "r²SCAN single point, 3 runs (11 atoms): from 32 s (135 k-points, light settings) to 1.7 min (40 k-points, spin-polarised) on 4 vCPUs (AMD EPYC), summing to 3.6 min.", "r²SCAN single point, 4 runs (11 atoms): from 20 s (288 k-points) to 88 s (288 k-points, spin-polarised) on 16 vCPUs (AMD EPYC), summing to 2.9 min.", "r²SCAN relaxation, 3 runs (11 atoms): from 28 s (135 k-points, 6 steps) to 5.8 min (135 k-points, spin-polarised, 12 steps) on 16 vCPUs (AMD EPYC), summing to 7.3 min.", "r²SCAN single point with band energies (11 atoms, 288 k-points, bands at 123 k-points, spin-polarised): 2.2 min on 16 vCPUs (AMD EPYC).", "r²SCAN single point with density of states (11 atoms, 81 k-points, 648-point k-mesh for the density of states, spin-polarised): 62 s on 16 vCPUs (AMD EPYC).", "r²SCAN+SOC single point with density of states (11 atoms, 81 k-points, 648-point k-mesh for the density of states): 3.5 min on 16 vCPUs (AMD EPYC).", "Together these used 4.8 vCPU-hours."]}}